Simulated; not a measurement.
{"formula": "IrTe6Cl3", "space_group": "R-3c", "property": "lattice thermal conductivity", "of": {"temperature_K": 600}, "method": {"name": "the phonons' Boltzmann equation with three-phonon, four-phonon and isotope scattering, and wave-like tunnelling between branches, on forces from r²SCAN+rVV10", "program": "The DFT code, phono3py 4.13 and FourPhonon 1.3, with our own scripts for the force constants", "known_error": "Our test against measurement left out runs that failed such a check."}, "notes": ["The crystal is taken as perfectly ordered, and any mixing of its elements on one kind of site, as in a solid solution, would usually lower the conductivity, and greatly if their masses differ widely.", "Wavevectors q are in the reciprocal axes of the conventional cell. After ≡ comes the shortest equivalent one.", "The values leave out spin–orbit coupling.", "The remaining notes are on the crystal's structure and ground state.", "In our tests on compounds of Rh, Ir, Pd, Pt or Au with oxygen or a halogen, the gap in r²SCAN+rVV10 was typically 30 to 50% narrower than HSE06's, which may itself be too wide.", "With spin–orbit coupling a gap in r²SCAN+rVV10 is usually too narrow, so it needn't be nearer the real one than the gap without."], "caution": "Some of these results are doubtful; see the notes after them.", "structure": {"cell": {"a": 14.407, "c": 9.726}, "sites": [["Ir", "6a", 0, 0, 0.25], ["Te", "36f", 0.0785, 0.1762, 0.0949], ["Cl", "18e", 0.7312, 0, 0.25]], "relaxed_in": "r²SCAN+rVV10", "starting_structure": "a calculated one from the Materials Project"}, "values": {"conductivity_W_per_m_K": null}, "ground_state": {"method": "r²SCAN+rVV10", "program": "dft", "energy_above_hull_meV_per_atom": 0, "magnetic_order": "none"}, "notes_on_the_results": {"notes": ["The conductivity isn't settled, since much of the heat would pass by tunnelling between modes, which this method overestimates in a crystal of weakly bound layers, chains or molecules.", "The solution itself came to 0.72 W/(m K), as a mean over directions. That and the figures below may be far off, and count as no values. The force constants were fitted to the forces in 70 randomly displaced supercells, with Born charges found by perturbation theory with r²SCAN.", "By direction, the solution came to 0.35 W/(m K) in the plane of a and b, and 1.45 along c. The lowest isn't settled, since much of it is tunnelling between modes, which this method overestimates across weakly bound layers or chains.", "The heat capacity is 1.41 MJ/(m³ K). In displacements as large as classical thermal motion's, the cubic forces are 23% of the harmonic ones. The strongest bonds set that figure, which says little of a loosely held atom. Over all the modes, most of which carry little heat, the phonons' widths are on average 6.8% of their frequencies, and would be 4.0% without four-phonon scattering. Four-phonon collisions make 28% of the scattering of those that carry the heat.", "Half of the heat is carried by phonons below 29 cm⁻¹, and nine tenths below 88, in a spectrum that reaches 204. Half is carried by free paths of over 7.0 nm, in modes that hold 1.9% of the heat capacity. Half is carried by phonons that are faster than 1.6 km/s, and half by those that live longer than 3.4 ps. These medians follow whichever modes still carry the heat, so more scattering can raise them.", "By frequency, in steps of 20 cm⁻¹ from zero, the shares of the heat are 25, 33, 11, 11, 12 and 4%, with 4% above 120. By branch, counted from the lowest at each wavevector, the first 6 carry 19, 21, 15, 3, 4 and 7%, and the other 54 together 32%.", "These are the 8 modes with the largest shares of the heat on this mesh of 375 wavevectors, each with its number of equivalent wavevectors, its frequency, speed and lifetime, and their joint share: branch 3 at q = (1/5, 0, 0), ×6, 14 cm⁻¹, 2.5 km/s, 19 ps, 3.9%; branch 2 at q = (1/5, 0, 0), ×6, 8 cm⁻¹, 1.6 km/s, 34 ps, 2.9%; branch 2 at q = (1/5, 1/5, 1/5), ×12, 20 cm⁻¹, 1.7 km/s, 13 ps, 2.1%; branch 3 at q = (0, 1/5, 1/5), ×6, 23 cm⁻¹, 3.1 km/s, 6.5 ps, 2.1%; branch 1 at q = (0, 1/5, 1/5), ×6, 13 cm⁻¹, 2.0 km/s, 15 ps, 2.0%; branch 3 at q = (1/5, 0, 1/5), ×6, 24 cm⁻¹, 2.8 km/s, 6.2 ps, 1.7%; branch 2 at q = (2/5, 1/5, 1/5), ×12, 23 cm⁻¹, 1.9 km/s, 9.7 ps, 1.6%; branch 2 at q = (3/5, 0, 1/5), ×6, 22 cm⁻¹, 2.3 km/s, 13 ps, 1.5%. The modes nearest Γ also stand for the longer waves that the mesh misses, so their shares, and those of the lowest frequencies, depend on the mesh. The four-phonon rates are sampled at random, so the lifetime and share of a mode that is scattered mostly that way can be far off.", "It would be 41% higher without four-phonon scattering, the same with one isotope of each element, and the same by relaxation times. Tunnelling between modes gives 23% of it, or 0.16 W/(m K), which is left out of the shares of the heat above. Our own correction for the longest sound waves, which phono3py's mesh samples poorly, gives 7% of the conductivity. In grains of 100 nm, whose walls scatter every phonon, it is 0.65 W/(m K), or 90% as much. That includes 0.16 W/(m K) of tunnelling, which was calculated again with the walls' scattering added to the modes' widths. Of the heat in those grains, tunnelling aside, half is carried below 32 cm⁻¹ and nine tenths below 96, and the lowest three branches carry 50%. Tunnelling isn't calculated again for the mean values without four-phonon scattering and with one isotope of each element, but is held at 0.16 W/(m K).", "By the fitted force constants, the lowest optical mode at Γ is 22 cm⁻¹, moving the atoms mostly perpendicular to c, with 74% of its kinetic energy on Te and 26% on Cl; and the lowest mode of the waves that double the cell, at q = (0, 1/2, 1) ≡ (1/2, 1/2, 0), is 10 cm⁻¹, moving the atoms mostly along c, with 76% of its kinetic energy on Te and 19% on Ir. Under 40 cm⁻¹ the fit can be off by tens of cm⁻¹, and can hide a weak instability. A mode can be low because its atoms are heavy, so these shares needn't show which atom is held most loosely.", "At 600 K its phonons are strongly damped. Heat then also shifts their frequencies, which is left out, and can change the value by a third or more.", "A separate calculation of its harmonic spectrum, by frozen waves, found no imaginary mode at its own wavevectors.", "The remaining notes are on the crystal's structure and ground state.", "The ground state's band edges weren't searched for again with spin–orbit coupling, so its gap with that may be too wide."]}, "run_times": {"this_property": ["Drawing of randomly displaced supercells: 2 s on 4 vCPUs (AMD EPYC).", "r²SCAN+rVV10 single point, 74 runs: from 12 s (60 atoms, 4 k-points) to 78 s (100 atoms, 12 k-points) on 16 vCPUs (AMD EPYC), summing to 36 min.", "r²SCAN DFPT permittivity and Born charges with their ground state (20 atoms, 3×3×3 k-mesh, further k-points of its own for the field's response): 67 s on 16 vCPUs (AMD EPYC).", "phono3py and FourPhonon, phonon Boltzmann transport with three-phonon scattering and randomly sampled four-phonon processes, after a fit of force constants to given forces (20 atoms, 375 three-phonon q-points): 5.5 min on 16 vCPUs (AMD EPYC).", "Together these used 11 vCPU-hours."]}}